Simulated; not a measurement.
{"formula": "CdIn2Te4", "space_group": "I-4", "property": "relaxed structure and ground state", "method": {"name": "vdW-DF3-opt2", "program": "VASP 6.6.1", "in_general": "The crystal is relaxed with density functional theory in VASP, a plane-wave PAW code, using vdW-DF3-opt2, a nonlocal van der Waals functional, with spin. DFT starts from a learned potential's guess (PET-MAD or PET-OMat) where that lies near the starting structure, and from the starting structure too where the guess goes far. A few collinear magnetic orders are tried wherever a moment survives, and the relaxation keeps the starting symmetry unless such an order lowers it. All this is at 0 K, for perfectly ordered crystals, without zero-point energy, spin–orbit coupling or a Hubbard U. VASP gives the energies, forces and stresses, and our own optimiser moves the atoms and the cell, with the stress corrected for the finite cutoff.", "caveats": ["Spin–orbit coupling, which is left out, may narrow this gap. In our tests on 257 tellurides, pooled over methods from PBE and r²SCAN to hybrids and G₀W₀, it took 0.2 eV off the gap in the median, and up to 0.6."]}, "structure": {"cell": {"a": 6.279, "c": 12.52}, "sites": [["Cd", "2a", 0, 0, 0], ["In", "2b", 0, 0, 0.5], ["In", "2c", 0, 0.5, 0.25], ["Te", "8g", 0.2191, 0.2783, 0.6393]], "relaxed_in": "vdW-DF3-opt2", "starting_structure": "a measured one from the Crystallography Open Database", "before_relaxation": {"space_group": "I-4", "cell": {"a": 6.205, "c": 12.401}, "sites": [["Cd", "2a", 0, 0, 0], ["In", "2b", 0, 0, 0.5], ["In", "2c", 0, 0.5, 0.25], ["Te", "8g", 0.24, 0.26, 0.63]]}}, "values": {"volume_Å3_per_atom": 35.26, "density_g_per_cm3": 5.74, "formation_energy_eV_per_atom": -0.319, "band_gap_eV": 0.68, "least_direct_gap_eV": 0.68, "magnetic_order": "none"}, "measured": ["Measured at an unlisted temperature: a = 6.205 Å and c = 12.401 Å (Hahn et al., Zeitschrift für anorganische und allgemeine Chemie 279, 241, 1955; COD 1537379). The relaxed volume is 3.4% larger. In the measured cell, the relaxed fractional coordinates put every atom within 0.21 Å of its measured place."], "notes_on_the_results": {"notes": ["Relaxed CdIn₂Te₄: space group I-4, 7 atoms in the primitive cell, 35.26 Å³ per atom, 5.74 g/cm³", "Neighbours: Cd has 4 Te at 2.84 Å [CdTe₄ tetrahedron, angles 104 to 112°]. In1 has 4 Te at 2.83 Å [InTe₄ tetrahedron, angles 104 to 112°]. In2 has 4 Te at 2.84 Å [InTe₄ tetrahedron, angles 104 to 122°]. Te has 2 In at 2.83 and 2.84 Å and 1 Cd at 2.84 Å.", "Formation energy: −0.319 eV per atom, from hcp Cd (space group P6_3/mmc), tetragonal In (space group I4/mmm) and trigonal Te (space group P3_121).", "Magnetism: no moments survive from a start with parallel spins.", "Band gap (vdW-DF3-opt2): 0.68 eV, direct, at Γ. Spin–orbit coupling, which is left out, may narrow this gap. In our tests on 257 tellurides, pooled over methods from PBE and r²SCAN to hybrids and G₀W₀, it took 0.2 eV off the gap in the median, and up to 0.6."]}, "run_times": {"this_calculation": ["VASP, vdW-DF3-opt2 single point, 2 runs (7 atoms): 45 s (128 k-points) and 50 s (16 k-points, spin-polarised, light settings) on 16 vCPUs (AMD EPYC).", "The learned potential PET-OMat, finite-difference Hessian to precondition DFT's relaxation, 2 runs (7 atoms): 6 s each on 4 vCPUs (AMD EPYC).", "VASP, vdW-DF3-opt2 relaxation, 2 runs (7 atoms): 2.1 min (36 k-points, 4 steps) and 2.8 min (75 k-points, 3 steps) on 16 vCPUs.", "VASP, vdW-DF3-opt2 single point with band energies (7 atoms, 75 k-points, bands at 123 k-points): 94 s on 16 vCPUs (AMD EPYC).", "Together these used 2.1 vCPU-hours."]}}